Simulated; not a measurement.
{"formula": "KScH2As2O8", "space_group": "C2/c", "property": "lattice thermal conductivity", "of": {"temperature_K": 300}, "method": {"name": "the phonons' Boltzmann equation with three-phonon, four-phonon and isotope scattering, and wave-like tunnelling between branches, on forces from r²SCAN", "program": "The DFT code, and phono3py 4.13, with our own scripts for the force constants, the four-phonon rates and the isotopes' scattering", "known_error": "In our test of r²SCAN near 300 K on 7 crystals with such strongly damped phonons, it was typically a factor of 1.4 from the measured value, and mostly too low. None of those was a metal or a magnet, or held hydrogen. Our first tests had four-phonon rates from the quartic constants alone. With this record's method, on r²SCAN's or r²SCAN+rVV10's forces from the DFT code, 68 crystals' conductivities near 300 K lay a median of 12% above their measured values, and missed them by a factor of 1.3 on average. Most of those have no molecular ion."}, "notes": ["The conductivity is a mean over directions, for the perfect lattice as it is at 0 K, whether or not that survives to this temperature.", "The force constants were fitted to the forces in 70 randomly displaced supercells, with Born charges found by perturbation theory with r²SCAN.", "The strongest bonds set the cubic forces' share, which says little of a loosely held atom.", "The carriers' medians are weighted by the heat that each mode carries, and that of the free path needn't be the product of the other two. These medians follow whichever modes still carry the heat, so more scattering can raise them.", "Branches are counted from the lowest at each wavevector.", "The phonons' mesh has 250 wavevectors, and a listed mode's share of the heat is that of all its equivalent wavevectors together. The modes nearest Γ also stand for the longer waves that the mesh misses, so their shares, and those of the lowest frequencies, depend on the mesh.", "Tunnelling between branches is in the conductivity, and is left out of the shares of the heat and of the medians.", "Hydrogen's zero-point motion is large, and its effect on the force constants is left out. In our test, r²SCAN gave LiH 1.5 times its measured conductivity, and NaH 3 times a pressed pellet's.", "An element's sites are numbered in the order in which the structure lists them.", "Wavevectors q are in the reciprocal axes of the conventional cell. After ≡ comes the shortest equivalent one.", "The remaining notes are on the crystal's structure and ground state.", "The gap in r²SCAN is typically 20 to 30% too narrow, by our tests."], "caution": "Some of these results are doubtful; see the notes after them.", "structure": {"cell": {"a": 8.42, "b": 10.579, "c": 9.198, "beta": 109.72}, "sites": [["K", "4c", 0.25, 0.25, 0], ["Sc", "4e", 0, 0.1406, 0.25], ["H", "8f", 0.1837, 0.4857, 0.5444], ["As", "8f", 0.2235, 0.0968, 0.6393], ["O", "8f", 0.0523, 0.1363, 0.4899], ["O", "8f", 0.1389, 0.4867, 0.4297], ["O", "8f", 0.1824, 0.0031, 0.7696], ["O", "8f", 0.1832, 0.2742, 0.2656]], "relaxed_in": "r²SCAN", "starting_structure": "a measured one from the Crystallography Open Database"}, "values": {"conductivity_W_per_m_K": 1.4, "conductivity_by_axis_W_per_m_K": {"a": 1.0, "b": 1.4, "c": 1.7}, "principal_conductivities_W_per_m_K": [1.0, 1.4, 1.8], "isotopically_pure_conductivity_W_per_m_K": 1.4, "conductivity_in_100_nm_grains_W_per_m_K": 1.3, "conductivity_by_axis_within_one_100_nm_grain_W_per_m_K": {"a": 0.97, "b": 1.3, "c": 1.6}, "frequency_below_which_heat_is_carried_in_100_nm_grains_cm-1": {"50%": 86, "90%": 339}, "percent_of_heat_by_the_lowest_three_branches_in_100_nm_grains": 35, "lattice_thermal_diffusivity_mm2_per_s": 0.71, "isochoric_heat_capacity_MJ_per_m3_K": 2.0, "heat_carriers": {"median_free_path_nm": 2.0, "median_speed_km_per_s": 1.8, "median_lifetime_ps": 1.3, "percent_of_heat_capacity_that_carries_half_the_heat": 4.8}, "frequency_below_which_heat_is_carried_cm-1": {"50%": 76, "90%": 325}, "percent_of_heat_by_frequency_cm-1": {"0 to 50": 38, "50 to 100": 20, "100 to 150": 10, "150 to 200": 7, "200 to 250": 6, "250 to 300": 6, "300 to 350": 4, "350 to 400": 4, "over 400": 5}, "percent_of_heat_by_branch": {"1": 13, "2": 18, "3": 9, "4": 6, "5": 3, "6": 3, "7 to 84": 48}, "modes_that_carry_the_most_heat": [{"branch": 2, "at": "q = (0, 1/5, 0)", "equivalent_wavevectors": 2, "frequency_cm-1": 21, "speed_km_per_s": 3.0, "lifetime_ps": 23, "percent_of_heat": 2.9}, {"branch": 2, "at": "q = (0, 0, 1/5)", "equivalent_wavevectors": 2, "frequency_cm-1": 21, "speed_km_per_s": 2.8, "lifetime_ps": 19, "percent_of_heat": 2.6}, {"branch": 3, "at": "q = (0, 1/5, 0)", "equivalent_wavevectors": 2, "frequency_cm-1": 38, "speed_km_per_s": 5.5, "lifetime_ps": 5.1, "percent_of_heat": 2.2}, {"branch": 2, "at": "q = (0, 1/5, 1/5)", "equivalent_wavevectors": 4, "frequency_cm-1": 36, "speed_km_per_s": 3.4, "lifetime_ps": 5.6, "percent_of_heat": 1.9}, {"branch": 1, "at": "q = (1/5, 0, 0)", "equivalent_wavevectors": 2, "frequency_cm-1": 22, "speed_km_per_s": 2.8, "lifetime_ps": 12, "percent_of_heat": 1.9}, {"branch": 3, "at": "q = (0, 0, 1/5)", "equivalent_wavevectors": 2, "frequency_cm-1": 47, "speed_km_per_s": 5.2, "lifetime_ps": 3.8, "percent_of_heat": 1.8}, {"branch": 2, "at": "q = (1/5, 0, 0)", "equivalent_wavevectors": 2, "frequency_cm-1": 27, "speed_km_per_s": 2.8, "lifetime_ps": 12, "percent_of_heat": 1.8}, {"branch": 2, "at": "q = (1/5, 1/5, 0)", "equivalent_wavevectors": 4, "frequency_cm-1": 27, "speed_km_per_s": 2.6, "lifetime_ps": 8.0, "percent_of_heat": 1.6}], "heat_capacity_weighted_anharmonic_linewidth_percent_of_frequency": 4.0, "cubic_forces_at_classical_thermal_displacements_percent_of_harmonic": 17, "four_phonon_percent_of_heat_carrying_phonons_scattering": 14, "tunnelling_percent_of_conductivity": 38}, "ground_state": {"method": "r²SCAN", "program": "dft", "energy_above_hull_meV_per_atom": 0, "magnetic_order": "none"}, "notes_on_the_results": {"notes": ["The isotopes' scattering is by Tamura's formula, with each atom's density of modes from our own sum over 11,904 wavevectors, in place of phono3py's widths.", "The four-phonon rates are our own sum of the golden rule. Beside the quartic constants, their amplitude has the cubic ones in second order, which cancel much of the quartic term where stiff bonds swing.", "Resonances, which the three-phonon rates already count, are subtracted from the four-phonon ones, and a rate that then falls below zero is set to zero.", "The direction of the lowest principal value lies along a.", "The conductivity would be 11% higher without four-phonon scattering, and unchanged in the relaxation-time approximation.", "Our own correction for the longest sound waves, which phono3py's mesh samples poorly, gives 7% of the conductivity.", "The grains' walls are taken to scatter every phonon. The conductivity in grains includes 0.53 W/(m K) of tunnelling, which was calculated again with the walls' scattering added to the modes' widths. The values by axis within one grain include tunnelling.", "Tunnelling isn't calculated again for the mean values without four-phonon scattering and with one isotope of each element, but is held at 0.53 W/(m K).", "By the fitted force constants, the lowest optical mode at Γ is 42 cm⁻¹, with 62% of its kinetic energy on K and 32% on O (14% on O2); and the lowest mode of the waves that double the cell, at the zone-boundary point q = (1, 0, 0) ≡ (0, 1, 0), is 34 cm⁻¹, with 43% of its kinetic energy on O (18% on O4 and 14% on O3), 36% on As and 17% on K. Under 40 cm⁻¹ the fit can be off by tens of cm⁻¹, and can hide a weak instability. A mode can be low because its atoms are heavy, so these shares needn't show which atom is held most loosely.", "At 300 K its phonons are strongly damped. Heat then also shifts their frequencies, which is left out, and can change the value by a third or more.", "A separate calculation of its harmonic spectrum, by frozen waves, found no imaginary mode at its own wavevectors."]}, "run_times": {"this_property": ["Drawing of randomly displaced supercells: 3 s on 4 vCPUs (Intel Xeon).", "r²SCAN single point, 74 runs: from 7 s (84 atoms, 4 k-points) to 43 s (140 atoms, 6 k-points) on 16 vCPUs, summing to 19 min.", "r²SCAN DFPT permittivity and Born charges with their ground state (28 atoms, 30 k-points, further k-points of its own for the field's response): 23 s on 16 vCPUs (AMD EPYC).", "phono3py and our own script, phonon Boltzmann transport with three-phonon scattering and randomly sampled four-phonon processes, after a fit of force constants to given forces (28 atoms, 250 three-phonon q-points): 29 min on 16 vCPUs (AMD EPYC).", "Together these used 13 vCPU-hours."]}}